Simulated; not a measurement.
{"formula": "Li2TaNbO6", "space_group": "R3", "property": "vacancy", "of": {"defect": "O vacancy", "site": ["O", "9b", 0.0466, 0.7029, 0.2817], "charge": 0}, "method": {"name": "r²SCAN supercell, relaxed in a fixed cell", "program": "dft", "known_error": "In 25 pure metals the vacancy's energy was 0.3 eV from the measured one on average and up to 1.1 eV off, and O's in twelve oxides 0.8 eV and up to 1.9; no alloy or metallic compound was checked, and of magnetic compounds only two oxides, whose O vacancies were 0.3 and 0.9 eV too high."}, "notes": ["It is in a supercell of 80 atoms that repeats every 10.3 Å.", "In the compound the chemical potential of O is at most its element's, and wherever it is lower, the vacancy costs less by as much.", "Only the neutral defect was calculated, though in a crystal with a gap a charged one may cost less.", "An element's sites are numbered in the order in which the structure lists them.", "The values leave out spin–orbit coupling.", "The remaining notes are on the crystal's structure and ground state.", "In a wide-gap oxide of Ti, V, Nb, Ta, Mo or W, the gap in r²SCAN is typically 0 to 15% below the measured edge of absorption, by our tests."], "values": {"formation_energy_with_its_atom_put_in_its_element_eV": 6.59, "the_same_with_no_atom_moved_eV": 6.8, "element_as": "O₂ molecules", "change_of_net_moment_muB": 0.0}, "structure": {"cell": {"a": 5.136, "c": 13.84}, "sites": [["Li", "3a", 0, 0, 0], ["Li", "3a", 0, 0, 0.4965], ["Ta", "3a", 0, 0, 0.7152], ["Nb", "3a", 0, 0, 0.2159], ["O", "9b", 0.0456, 0.3437, 0.7814], ["O", "9b", 0.0466, 0.7029, 0.2817]], "relaxed_in": "r²SCAN", "starting_structure": "an ordered model of a disordered alloy, made by putting other elements into a structure from the Materials Project or the Crystallography Open Database and relaxing it with the learned potential PET-OMat"}, "ground_state": {"method": "r²SCAN", "program": "dft", "energy_above_hull_meV_per_atom": 2, "magnetic_order": "none"}, "notes_on_the_results": {"notes": ["Of the sites that DFT relaxed, the cheapest is O2.", "Relaxing moves the nearest atoms: 1 Nb by 0.13 Å outwards; 1 Li by 0.15 Å outwards; 1 Ta by 0.03 Å outwards.", "The crystal's gap in r²SCAN is 4.07 eV, and the vacancy leaves 2.0 electrons in it, about 3.3 eV above the valence band.", "A learned potential (PET-OMat) gave DFT its first guesses, and found no other low minimum by pushing the atoms around this vacancy. Also relaxed: O1, 0.08 eV higher (its largest move is Li's 0.13 Å and its highest filled level lies about 3.3 eV above the valence band)."]}, "run_times": {"this_property": ["The learned potential PET-OMat, relaxations of a supercell with a vacancy (79 atoms, 2 defect positions): 2.0 min on 16 vCPUs (Intel Xeon).", "r²SCAN relaxation in a fixed cell, 4 runs (2×2×2 k-mesh): from 28 s (80 atoms, 5 steps) to 1.9 min (79 atoms, spin-polarised, 6 steps) on 16 vCPUs (AMD EPYC), summing to 3.9 min.", "r²SCAN single point, 8 runs (79 atoms): from 18 s (2×2×2 k-mesh) to 2.1 min (25 k-points, spin-polarised) on 16 vCPUs (AMD EPYC), summing to 7.4 min.", "r²SCAN single point (10 atoms, 200 k-points): 12 s on 4 vCPUs (AMD EPYC).", "Together these used 3.6 vCPU-hours.", "Its runs, timed or not, include those on the perfect crystal, but not any shared ones behind its element's energy."]}}